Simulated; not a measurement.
{"formula": "SrBi2O6", "space_group": "P6_3/mcm", "property": "surface energy and band edges", "of": {"face": "(1 0 -1 2)", "termination": "O, with O at 0.21 Å and Bi at 0.64 Å beneath it as cut"}, "method": {"name": "r²SCAN on a slab, with HSE06 for the band edges that are marked so", "program": "dft", "known_error": "In our tests on ten faces, ionisation energies were on average 0.4 eV off in HSE06 and 0.8 in r²SCAN, and up to 1.1 and 1.7 too low (MgO), and seven faces' affinities 0.3 and 0.4 eV off on average, and up to 0.9 and 1.2; the surface energy is untested."}, "notes": ["The band edges are the crystal's own, and leave out the face's states in the gap.", "The cut breaks 5.0 Bi–O (2.11 Å) and 5.0 Sr–O (2.58 Å) bonds per nm², for the two new faces together.", "The slab is bare and stoichiometric. A learned potential (PET-OMat) chose its cut and starting positions, from which r²SCAN relaxed it, with its middle held. A reconstruction may have been missed.", "The remaining notes are on the crystal's structure and ground state.", "The gap in r²SCAN is typically 20 to 30% too narrow, by our tests."], "caution": "The crystal's structure or ground state is in some doubt; see the notes after the results.", "values": {"surface_energy_J_per_m2": 0.78, "ionisation_energy_eV": 7.5, "electron_affinity_eV": 5.85, "ionisation_energy_hse06_eV": 8.28, "electron_affinity_hse06_eV": 5.68, "gap_at_face_eV": 1.3, "filled_surface_states_above_valence_top_eV": 0.35, "tensile_surface_stress_averaged_over_directions_N_per_m": 0.6, "outer_atoms_move_out_from_slab_middle_A": {"O": -0.05}}, "structure": {"cell": {"a": 5.547, "c": 10.947}, "sites": [["Sr", "2a", 0, 0, 0.25], ["Bi", "4d", "1/3", "2/3", 0], ["O", "12k", 0.3694, 0, 0.1068]], "relaxed_in": "r²SCAN", "starting_structure": "a guess, made by putting other elements into another crystal's structure, and relaxing or resizing it with learned potentials", "slab": {"atoms": 90, "thickness_A": 18.1, "surface_cell": {"a": 5.55, "b": 14.57, "gamma": 90.0}}}, "ground_state": {"method": "r²SCAN", "program": "dft", "energy_above_hull_meV_per_atom": 31, "magnetic_order": "none"}, "notes_on_the_results": {"notes": ["The values leave out spin–orbit coupling, which takes the crystal's gap from 1.65 to 1.68 eV, and can move both band edges.", "The remaining notes are on the crystal's structure and ground state.", "Another structure of this formula, a measured one (COD 1544910) in space group P-31m, lies 10 meV per atom below the crystal."]}, "run_times": {"this_property": ["The learned potential PET-OMat, first guess at the structure, which DFT may not use (18 atoms): 6 s on 4 vCPUs (AMD EPYC).", "The learned potential PET-OMat, screening and relaxations of candidate slabs, 3 runs (at most 128 atoms): from 79 s (1 face) to 9.1 min (13 faces) on 16 vCPUs (AMD EPYC), summing to 12 min.", "r²SCAN relaxation in a fixed cell, 6 runs (6 k-points, cell with vacuum): from 22 s (36 atoms, 5 steps) to 49 s (90 atoms, 5 steps) on 16 vCPUs (AMD EPYC), summing to 3.4 min.", "r²SCAN single point, 9 runs: from 14 s (54 atoms, 6 k-points, cell with vacuum) to 2.9 min (90 atoms, 50 k-points, cell with vacuum) on 16 vCPUs (AMD EPYC), summing to 7.7 min.", "r²SCAN single point, 6 runs: from 16 s (18 atoms, 56 k-points) to 53 s (36 atoms, 12 k-points, cell with vacuum) on 4 vCPUs (AMD EPYC), summing to 2.8 min.", "r²SCAN single point with band energies, 3 runs (bands at 18 k-points, cell with vacuum): from 80 s (72 atoms, 12 k-points) to 98 s (90 atoms, 8 k-points) on 16 vCPUs (AMD EPYC), summing to 4.4 min.", "r²SCAN single point with band energies, 2 runs (18 atoms, bands at 1 k-point): 8 s (48 k-points) and 8 s (32 k-points) on 4 vCPUs (AMD EPYC).", "HSE06 single point with band energies (18 atoms, 48 k-points, bands at 1 k-point): 18 s on 16 vCPUs (AMD EPYC).", "HSE06 single point, 3 runs (cell with vacuum): from 68 s (36 atoms, 6 k-points) to 1.9 min (54 atoms, 6 k-points) on 16 vCPUs (AMD EPYC), summing to 4.2 min.", "Together these used 8.7 vCPU-hours.", "These runs were for 4 cuts of its faces together."]}}